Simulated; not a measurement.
{"formula": "Ni6Pt5Cu", "space_group": "Immm", "property": "magnetocrystalline anisotropy and orbital moments", "method": {"name": "r²SCAN with spin–orbit coupling, in the projected form, by second variation, summed by tetrahedra, without the spins' canting", "program": "dft", "known_error": "On 20 ferromagnetic metals in our tests, given their measured structures and orders, it had the measured easy direction for 16 and the anisotropy constant within a factor of two for 10, but another order can reverse its sign. r²SCAN has no unique form for spins that can tilt. On 60 random magnets with small cells, in the DFT code but with smearing, older PAW data and coarser k-meshes, the spin–orbit part in its multicollinear form, which we trust less, differed from the projected form's by a median of 21%, and had the other sign for 6."}, "notes": ["The anisotropy field is 2K/M, the magnetic hardness is √(K/μ₀M²), and the bound on the energy product is for a coercivity as large as that field.", "The anisotropy is for 0 K, and includes the dipolar energy. We haven't tested the orbital moments against measurements.", "An element's sites are numbered as they come in the structure.", "The remaining notes are on the crystal's structure and ground state.", "r²SCAN can give a metal moments that are too large, or that the real one lacks, and can choose the wrong order."], "caution": "Some of these results are doubtful; see the notes after them.", "values": {"anisotropy_constant_MJ_per_m3": 0.59, "anisotropy_energy_meV_per_magnetic_atom": 0.095, "easy_axis": "b", "hard_axis": "c", "direction_is_clear_of_the_k_point_error": true, "anisotropy_field_T": 2.8, "magnetic_hardness_parameter": 1.63, "bound_on_the_energy_product_kJ_per_m3": 56, "spin_magnetisation_T": 0.53, "orbital_moments_μB": {"spins along b": {"Ni1": 0.052, "Ni2": 0.044, "Pt1": 0.094, "Pt2": 0.088, "Pt3": 0.095, "Cu": -0.009}, "spins along a": {"Ni1": -0.003, "Ni2": 0.018, "Pt1": 0.132, "Pt2": 0.096, "Pt3": 0.122, "Cu": 0.0}}}, "structure": {"cell": {"a": 3.768, "b": 7.224, "c": 11.288}, "sites": [["Ni", "4g", 0, 0.2503, 0], ["Ni", "8l", 0, 0.2488, 0.3349], ["Pt", "2b", 0, 0.5, 0.5], ["Pt", "4i", 0, 0, 0.169], ["Pt", "4j", 0.5, 0, 0.3401], ["Cu", "2c", 0.5, 0.5, 0]], "relaxed_in": "r²SCAN", "starting_structure": "a calculated one from the Alexandria database"}, "ground_state": {"method": "r²SCAN", "program": "dft", "energy_above_hull_meV_per_atom": 27, "magnetic_order": "ferromagnetic"}, "notes_on_the_results": {"notes": ["Spin–orbit coupling is added to the collinear state by second variation. In r²SCAN the spin moments within atomic spheres are Ni1 0.94, Ni2 0.92, Pt1 0.44, Pt2 0.36, Pt3 0.33, Cu 0.05 μB. The magnetic atoms are taken to be those of Ni1 and Ni2.", "The easiest direction is b. Spins along a cost 0.095 meV per magnetic atom more, and along c, the hardest, 0.241. The barrier between the first two is K = 0.59 MJ/m³, to within about 0.08 from the k-points and how they are summed.", "In meV per magnetic atom, the energy along a less that along b is made of +0.096 from spin–orbit coupling in second variation with smearing, +0.001 from removing the smearing and −0.002 from the dipolar fields between the atoms (without a sample's shape). Half the change in each element's spin–orbit energy is Ni +0.303, Pt −0.186, Cu −0.036. That splits what two elements cause together equally between them, and would add up to the first part if second order were exact.", "Orbital moments are means over a site's atoms, projected on orthogonalised (Löwdin) atomic orbitals, in second variation, and positive where parallel to the atom's spin.", "The elements' parts nearly cancel, so second variation may be far off a self-consistent result.", "The dipolar part is summed over the spin density of the run without spin–orbit coupling. It leaves out each atom's field on itself, taking an atom to be all the points that lie nearest to it.", "In its projected form, r²SCAN sees the spin density only along the direction that is being tested, so a tilt of the spins away from that direction has no exchange field. Symmetry lets the spins cant when they lie along some of these directions. The projected form leaves out the energy of that canting, which can exceed the whole anisotropy, and reverse its sign.", "The finest k-mesh has 10,125 points. The directions' energies are summed on it by tetrahedra, which have no smearing but converge more slowly with the k-mesh. The density, the spin and orbital moments and the elements' shares have a Gaussian smearing of 0.1 eV. The PAW data and the cutoff, of 627 eV, are the defaults of the DFT code."]}, "run_times": {"this_property": ["r²SCAN single point (12 atoms, 375 k-points, spin-polarised): 88 s on 8 vCPUs (Intel Xeon).", "NumPy and SciPy, dipolar sum over the spin density: 9 s on 8 vCPUs (Intel Xeon).", "r²SCAN single point with force-theorem magnetic anisotropy, continued from the converged state, 2 runs (12 atoms, 375 k-points, spin-polarised): 12 min (3,000-point k-mesh for the non-self-consistent bands) and 29 min (10,125-point k-mesh for the non-self-consistent bands) on 8 vCPUs (Intel Xeon).", "Together these used 5.6 vCPU-hours."]}}